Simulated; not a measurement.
{"formula": "Li3N", "space_group": "P6/mmm", "property": "the elastic constants, and the bulk, shear and Young's moduli, in HSE06", "method": {"name": "small strains in HSE06, starting from the crystal as relaxed in HSE06", "program": "dft", "run_in": "HSE06", "as_run": ["There are no elastic constants in HSE06. A strained cell's energy doesn't fit a stress that is linear in the strain, as happens near an instability. That was in r²SCAN at the hybrid's lattice, where the cells are first relaxed, so none was run in the hybrid."], "in_general": "The crystal is relaxed in HSE06, with D3 dispersion if its ground state is in HSE06+D3 or has layers, chains or molecules, and strained slightly along each independent direction, in its magnetic order. Each cell's atoms are relaxed on a coarse k-mesh, and r²SCAN's change of stress on a fine one corrects for that, except in magnetic, correlated or nearly gapless insulators. The moduli are Hill's means at 0 K. The DFT code relaxes the crystal and each strained cell's atoms, and gives the stresses. Our own scripts combine them and fit the constants."}, "values": {"bulk_modulus_in_HSE06_in_GPa": null, "shear_modulus_in_HSE06_in_GPa": null, "Young's_modulus_in_HSE06_in_GPa": null}, "structure": {"cell": {"a": 3.595, "c": 3.839}, "sites": [["Li", "1a", 0, 0, 0], ["Li", "2d", "1/3", "2/3", 0.5], ["N", "1b", 0, 0, 0.5]], "relaxed_in": "HSE06", "starting_structure": "a measured one from the Crystallography Open Database"}, "notes_on_the_results": {"notes": ["There are no elastic constants in HSE06. A strained cell's energy doesn't fit a stress that is linear in the strain, as happens near an instability. That was in r²SCAN at the hybrid's lattice, where the cells are first relaxed, so none was run in the hybrid."]}, "run_times": {"this_calculation": ["r²SCAN relaxation in a fixed cell for the elastic constants, 5 runs (4 atoms, 8×8×8 k-mesh): from 2 s (1 step) to 24 s (15 steps) on 4 vCPUs (AMD EPYC), summing to 51 s."]}}